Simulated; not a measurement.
{"formula": "C8H4Br2O2", "space_group": "C2/c", "property": "effective masses", "method": {"name": "r²SCAN+rVV10 without spin–orbit coupling or phonons, as the bare bands' conductivity masses, averaged over each edge's carriers at 300 K", "program": "The DFT code and BoltzTraP2 26.3.1"}, "notes": ["A carrier's mass is the harmonic mean over directions.", "The distance to the next band is the least at one k-point, among the states within 0.1 eV of the edge.", "Coordinates of k are in the reciprocal axes of the conventional cell.", "The remaining notes are on the crystal's structure and ground state.", "In a crystal of molecules, the gap in r²SCAN+rVV10 was typically 35 to 45% narrower than by G₀W₀ in our tests."], "values": {"electron_mass_mₑ": 3.8, "electron_masses_by_direction_mₑ": {"along b": 2.2, "at 7° from c": 3.6, "at 7° from the normal to the bc plane": 18}, "electron_density_of_states_mass_mₑ": 5.5, "effective_density_of_conduction_states_at_300_K_per_cm3": 3.2e+20, "conduction_bottom_at": "zone-boundary point k = (0.5, 0.5, 0)", "distance_to_the_next_conduction_band_eV": 0.0, "hole_mass_mₑ": 3.8, "hole_masses_by_direction_mₑ": {"along b": 2.1, "at 10° from c": 4.3, "at 10° from the normal to the bc plane": 12}, "hole_density_of_states_mass_mₑ": 3.7, "effective_density_of_valence_states_at_300_K_per_cm3": 1.8e+20, "valence_top_at": "zone-boundary point k = (1, 0, 0)", "distance_to_the_next_valence_band_eV": 0.0}, "structure": {"cell": {"a": 17.2, "b": 3.794, "c": 13.747, "beta": 115.36}, "sites": [["C", "8f", 0.009, 0.223, 0.3897], ["C", "8f", 0.0283, 0.3187, 0.307], ["C", "8f", 0.1165, 0.4304, 0.3587], ["C", "8f", 0.1436, 0.3963, 0.4665], ["H", "8f", 0.0482, 0.1177, 0.1075], ["H", "8f", 0.2031, 0.4525, 0.5353], ["O", "8f", 0.0779, 0.2686, 0.4862], ["Br", "8f", 0.1825, 0.3945, 0.7909]], "relaxed_in": "r²SCAN+rVV10", "starting_structure": "a measured one from the Crystallography Open Database"}, "ground_state": {"method": "r²SCAN+rVV10", "program": "dft", "energy_above_hull_meV_per_atom": 384, "magnetic_order": "none"}, "notes_on_the_results": {"on_the_method": {"known_error": "We have no test on crystals of molecules or on bands as narrow as its electrons' and holes', whose masses depend strongly on the functional, and whose real carriers often hop as small polarons."}}, "run_times": {"this_property": ["r²SCAN+rVV10 single point with band energies, 5 runs (32 atoms, 36 k-points): from 5 s (bands at 43 k-points) to 23 s (bands at 266 k-points) on 16 vCPUs (AMD EPYC), summing to 87 s.", "BoltzTraP2, band interpolation and Boltzmann transport (32 atoms, 8 bands, 531 irreducible k-points): 5 s on 4 vCPUs (Intel Xeon).", "Together these used 24 vCPU-minutes."]}}